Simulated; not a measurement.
{"step": "Hf(cyclo[CCHCHCHCH])(N(CH3)2)3* → Hf(N(CH3)2)3* + cyclo[CCHCHCHCH]*", "face": "HfSi(210)", "about": "Part of a network of reactions for the thermal atomic layer deposition of HfSi on itself. The slab was cut from the crystal at rev-vdW-DF2's lattice (a = 6.878, b = 3.778, c = 5.234 Å), and is 6.0 Å thick, with its lowest 42% of atoms held and Si outermost. In rev-vdW-DF2 it had the lowest surface energy of 39 endings of 9 low-index faces that aren't polar, each in its smallest cell, at chemical potentials midway between those of the film's equilibria with its two neighbouring solids. In rev-vdW-DF2's tests of this slab with Cl, CO and an adatom, a finer k-mesh than the energies' moved an energy of adsorption by up to 0.004 eV (0.2%), a wider cell (where the site was the same) by 0.009 eV (0.5%), and more held layers by 0.07 eV (4.1%), where the percentages are of those energies' mean size.", "method": "Plane-wave PAW DFT in our DFT code. rev-vdW-DF2 made the structures and vibrations, from starts that learned potentials proposed, and r²SCAN+rVV10, optB88-vdW and RPBE are single points on those structures. optB88-vdW is close kin to rev-vdW-DF2, so their agreement shows little, and RPBE has no dispersion, so it binds large fragments too weakly. A star marks what is adsorbed. Each fragment is alone in its cell on a clean face, where a film that grows is crowded and rough. Energies are electronic, with no zero-point energy unless they say so. The slab is Hf48Si48, with its lowest 40 atoms held, in a cell of 2.14 nm² by 25 Å, with a dipole correction. Its k-mesh is 2×2 shifted for structures and 2×2 shifted for energies, which are extrapolated from a Gaussian smearing of 0.2 eV. Each energy had a search for lower electronic states. rev-vdW-DF2's also tested for a magnet, and the other methods have spin only where it found one. Wavenumbers are with the slab held still, so by the reduced mass the stretch of a bond to one of its atoms is too low, by up to about half where that atom is much the lighter. Reactants and products are each at their lowest found, and apart, from runs that aren't among those timed here. Atoms count as bonded within 1.22 times the sum of their covalent radii plus 0.1 Å, and hollows of different stacking aren't told apart.", "search": "The learned potential PET-MAD began 32 scans, and refined the lowest, which it also tried at 24 other places. Another learned potential climbed from 32 copies of the lowest tops. DFT tried 4 of the lowest paths, and a lower one may exist. Moves between sites and conformers are taken to be faster than the step. One calculator jumped between all these structures, which is the likely cause of any warning on its trajectory's energy.", "known_errors": ["Against 15 barriers of small molecules on Ru, Rh, Ir and NiAl, derived from measurements (three are those of functionals that match molecular beams, one of them RPBE), the mean absolute error was 0.41 eV (46% of the mean size) in rev-vdW-DF2, 0.50 (55%) in r²SCAN+rVV10, 0.35 (39%) in optB88-vdW and 0.16 (18%) in RPBE. On average rev-vdW-DF2 put the 7 from the gas 0.56 eV (77%) too low, the 5 splittings on the surface 0.29 eV (31%) too low and the 3 recombinations 0.28 eV (22%) too high. In rev-vdW-DF2, 29 differences between them of over 0.2 eV (0.87 on average) were 58% off, and 86% had the right sign. So rev-vdW-DF2 missed our pass mark (0.2 eV and 25%, with differences under 50% off and 85% right in sign). RPBE met it. Trends between faces are barely tested. No measured case had a halogen, a precursor or a large ligand, or was on Mo or a silicide.", "In all 26 whole reactions that were checked against tabulated enthalpies (of metal halides, carbonyls and RuO₄), all four methods put the way from the gaseous precursor to the film too far uphill, by a mean 1.6 to 1.9 eV a molecule (47% to 57% of the mean size). Their spread doesn't show this error, and how it's shared among the steps is unknown.", "A random 162 steps were searched again on PET-MAD alone, about three times as hard and from another seed. In rev-vdW-DF2 its top was over 0.1 eV lower (about 14% of a typical barrier) in 24, and that much higher in 11. Only 10 of the lower ones were converged saddles that lead to the products, and those were at most 0.5 eV lower.", "As a test of the program alone, VASP made r²SCAN+rVV10 single points on the same structures for 1099 steps of smaller fragments without spin. Its barriers differed from our DFT code's by a mean 0.004 eV (0.6% of their mean size), and by at most 0.03."], "outcome": "The top is a saddle that was converged on DFT's forces, with a negative curvature along its mode. DFT relaxations from its two sides gave the structures before and after it. Those could stop at 0.05 eV/Å, so either may be a shelf and no true minimum.", "top_above_the_reactants_eV": {"rev-vdW-DF2": 0.92, "r²SCAN+rVV10": 0.97, "optB88-vdW": 0.91, "RPBE": 1.03, "range": "0.12 eV, 13% of their mean size (0.06 eV without RPBE)"}, "reaction_energy_eV": {"rev-vdW-DF2": -0.33, "r²SCAN+rVV10": -0.36, "optB88-vdW": -0.33, "RPBE": -0.57, "range": "0.24 eV, 60% of their mean size (0.03 eV without RPBE)", "signs": "agree"}, "rates": {"about": "By transition-state theory, at kT/h over the highest in free energy of the top and the two sides, with no tunnelling, diffusion or count of equivalent paths. Where two fragments meet, a constant is per site, and is to be multiplied by both coverages. The adsorbate's atoms vibrate harmonically on a rigid slab, with imaginary modes and those under 50 cm⁻¹ raised to that, which understates the entropy of what is loosely bound.", "°C": [200, 300, 400], "forward": {"rev-vdW-DF2_zero_point_change_to_the_top_eV": -0.01, "rev-vdW-DF2_prefactor_over_the_top_at_300_°C_per_s": "6.8e+11", "log10_rate_constant_per_s": {"rev-vdW-DF2": [2.2, 3.8, 5.0], "r²SCAN+rVV10": [1.6, 3.4, 4.6], "optB88-vdW": [2.2, 3.9, 5.1], "RPBE": [1.0, 2.9, 4.2], "range": [1.2, 1.0, 0.9], "range_without_RPBE": [0.6, 0.5, 0.5]}}, "backward": {"rev-vdW-DF2_zero_point_change_to_the_top_eV": 0.0, "rev-vdW-DF2_prefactor_over_the_top_at_300_°C_per_s": "2.8e+11", "log10_rate_constant_per_s": {"rev-vdW-DF2": [-1.8, 0.5, 2.1], "r²SCAN+rVV10": [-2.7, -0.2, 1.5], "optB88-vdW": [-1.7, 0.5, 2.1], "RPBE": [-5.5, -2.6, -0.5], "range": [3.8, 3.1, 2.6], "range_without_RPBE": [1.0, 0.7, 0.6]}}}, "in_rev-vdW-DF2": {"apart": {"Hf(cyclo[CCHCHCHCH])(N(CH3)2)3*": "Hf to 2 Hf and 2 Si; N to 1 Hf (×2); C to 1 Hf and 1 Si; C to 2 Hf; H to 1 Hf; C to 1 Hf (×3)", "Hf(N(CH3)2)3*": "Hf to 3 Hf and 2 Si; N to 1 Hf (×2)", "cyclo[CCHCHCHCH]*": "C to 1 Hf and 1 Si; C to 1 Hf (×3); C to 2 Hf"}, "along_the_path": {"before": {"eV_against_the_top_on_the_structures_mesh": -0.92, "parting_Hf1–C29_Å": 2.35, "bonded": "Hf to 2 Hf and 2 Si; N to 1 Hf (×2); C to 1 Hf and 1 Si; C to 2 Hf; H to 1 Hf; C to 1 Hf (×3)"}, "top": {"eV_against_the_top_on_the_structures_mesh": 0.0, "parting_Hf1–C29_Å": 2.62, "bonded": "Hf to 3 Hf and 2 Si; N to 1 Hf (×2); C to 1 Hf and 1 Si; C to 2 Hf; H to 1 Hf; C to 1 Hf (×3)"}, "after": {"eV_against_the_top_on_the_structures_mesh": -0.64, "parting_Hf1–C29_Å": 4.58, "bonded": "Hf to 3 Hf and 1 Si; N to 1 Hf (×2); C to 1 Hf and 1 Si; C to 2 Hf; H to 1 Hf; C to 1 Hf (×3)"}}, "at_the_top": {"bonds_to_the_slab_Å": {"Hf1–Si(s)": [2.7, 2.93], "Hf1–Hf(s)": [3.21, 3.45, 3.67], "N6–Hf(s)": [2.26], "N24–Hf(s)": [2.25], "C29–Si(s)": [2.02], "C29–Hf(s)": [2.58], "C30–Hf(s)": [2.45, 2.6], "H31–Hf(s)": [2.17], "C32–Hf(s)": [2.52], "C34–Hf(s)": [2.56], "C36–Hf(s)": [2.56]}, "own_bonds_Å": {"Hf1–N6": 2.4, "C2–N6": 1.48, "N6–C7": 1.49, "Hf1–C11": 2.71, "Hf1–N15": 2.04, "C11–N15": 1.45, "N15–C16": 1.44, "Hf1–N24": 2.4, "C20–N24": 1.48, "N24–C25": 1.48, "Hf1–C29": 2.62, "C29–C30": 1.47, "C30–C32": 1.43, "C32–C34": 1.42, "C29–C36": 1.46, "C34–C36": 1.41}, "bader_charge_e": -1.31, "bader_charges_e": {"Hf1": 1.9, "C2": 0.3, "N6": -1.2, "C7": 0.29, "C11": 0.32, "N15": -1.14, "C16": 0.37, "C20": 0.31, "N24": -1.2, "C25": 0.31, "C29": -0.8, "C30": -0.31, "C32": -0.15, "C34": -0.13, "C36": -0.15}, "work_function_eV": {"clean": 4.4, "with_it": 3.71}, "d_band_centre_of_the_bonded_atoms_when_clean_eV": 1.41, "largest_move_of_a_slab_atom_Å": 0.36, "wavenumbers_cm-1": "27i 58 68 90 101 107 116 128 138 141 151 167 188 198 202 204 218 230 240 243 247 259 262 275 283 289 309 313 338 352 369 400 426 492 497 510 577 596 761 782 808 818 863 874 887 892 902 973 998 998 1047 1050 1052 1059 1066 1067 1073 1076 1107 1109 1113 1118 1124 1163 1178 1180 1236 1263 1299 1365 1372 1380 1387 1392 1393 1400 1407 1410 1417 1419 1420 1428 1431 1434 1434 1446 1450 1455 1474 2737 2743 2847 2849 2855 2867 2871 2877 2879 2880 2906 2912 2916 2927 2974 2989 3034 3058 3083 3132 3144 3163", "structure_Å": "Hf1 0.00 0.00 1.79; C2 1.32 -2.76 2.86; H3 2.12 -3.52 2.95; H4 1.05 -2.45 3.89; H5 0.46 -3.26 2.41; N6 1.77 -1.59 2.07; C7 2.95 -1.09 2.83; H8 3.31 -0.14 2.43; H9 3.77 -1.82 2.79; H10 2.68 -0.94 3.89; C11 0.19 0.37 4.47; H12 -0.63 -0.32 4.11; H13 -0.33 1.14 5.07; H14 0.81 -0.24 5.16; N15 0.94 0.91 3.36; C16 1.96 1.85 3.73; H17 2.74 1.38 4.38; H18 2.46 2.24 2.83; H19 1.55 2.71 4.30; C20 -0.91 3.03 2.76; H21 -0.98 2.79 3.84; H22 0.13 3.24 2.51; H23 -1.50 3.94 2.57; N24 -1.44 1.91 1.94; C25 -2.82 1.73 2.44; H26 -3.36 2.70 2.44; H27 -3.39 1.06 1.78; H28 -2.84 1.33 3.47; C29 -2.15 -1.48 1.58; C30 -1.87 -2.91 1.40; H31 -0.87 -3.37 1.23; C32 -2.91 -3.69 1.98; H33 -2.92 -4.77 2.09; C34 -3.90 -2.79 2.45; H35 -4.84 -3.07 2.93; C36 -3.47 -1.47 2.20; H37 -4.07 -0.59 2.42; Si(s) 0.17 -0.34 -0.88; Hf(s) 2.01 1.62 -0.82; Hf(s) -1.26 2.10 -0.29; Hf(s) 2.34 -1.65 -0.12; Si(s) -2.16 -0.41 -0.14; Hf(s) -3.77 -2.57 -0.10; Hf(s) -0.63 -2.96 -0.89"}}, "notes": ["Whatever has over nine atoms other than H is in a wider cell than the rest. Each energy is taken against its own cell's clean slab."], "doubts": ["Some of these results are doubtful; see the notes after them."], "notes_on_the_results": {"doubts": ["Hf(cyclo[CCHCHCHCH])(N(CH3)2)3* has a ring that lies on the slab, and holds its Hf by only one carbon, so it's well on the way to splitting."]}, "run_times": ["a search for a fragment's poses with the learned potential PET-MAD (133 atoms): 1,664 s on 16 vCPUs (AMD EPYC).", "a search for a step's saddles with the learned potential PET-MAD (133 atoms): 2,143 s on 16 vCPUs (AMD EPYC).", "rev-vdW-DF2 search for a saddle and its ends in our DFT code, with the learned potential PET-MAD choosing the steps, 2 runs (133 atoms): 3,390 to 8,587 s each on 16 vCPUs (Intel Xeon).", "rev-vdW-DF2 relaxation of a slab in our DFT code (96 atoms): 89 s on 16 vCPUs (AMD EPYC).", "rev-vdW-DF2 single point on a slab in our DFT code, with a search for lower electronic states, 3 runs (96 to 133 atoms): 130 to 369 s each on 16 vCPUs (AMD EPYC, Intel Xeon).", "r²SCAN+rVV10 single point on a slab in our DFT code, with a search for lower electronic states, 2 runs (96 to 133 atoms): 303 to 327 s each on 16 vCPUs (AMD EPYC, Intel Xeon).", "optB88-vdW single point on a slab in our DFT code, with a search for lower electronic states, 2 runs (96 to 133 atoms): 114 to 138 s each on 16 vCPUs (AMD EPYC, Intel Xeon).", "RPBE single point on a slab in our DFT code, with a search for lower electronic states, 2 runs (96 to 133 atoms): 66 to 123 s each on 16 vCPUs (AMD EPYC, Intel Xeon).", "searches for saddles and their ends with a learned potential, and not DFT (133 atoms): 49 s on one shared H100.", "rev-vdW-DF2 force constants of an adsorbate by finite differences in our DFT code, 7 runs (133 atoms): 1,560 to 6,036 s each on 16 vCPUs (AMD EPYC, Intel Xeon)."]}